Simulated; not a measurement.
{"formula": "V3Ni4Ga2", "space_group": "P-3m1", "property": "orbital make-up of the electronic states", "method": {"name": "r²SCAN, with Löwdin's projections of the states", "program": "our DFT code", "known_error": "In our tests on 61 crystals, our DFT code and VASP agreed within 0.05 eV on a centre and 1 point on a share nine times in ten, but another choice of orbitals often changes a share by 10 to 60% of itself, and typically moves a centre by 0.1 eV, or by 0.3 for an early metal's d and 0.7 for a metal's p."}, "notes": ["Our DFT code projects the states on free atoms' orbitals, made orthogonal by Löwdin's method, and our own script averages over energy, so counts and shares are approximate.", "A shell's centre is the mean energy of the middle 80% of its filled states, over all its element's atoms, and its marks are the means around their 10% and 90% points. Its count includes its share of the bonds, so a formally empty shell has one too.", "Energies are from the Fermi level, and states are counted down to −12 eV, or −17 for V 3d, Ga 4s and Ga 4p. A shell may have gaps between its marks, so its centre is a mean and needn't be a level. Weight in a distant band can pull a mark far out, and the centre too.", "Densities of states are of both spins, and are converged to about 5%, except beside narrow peaks and in dips. Those at the Fermi level are averaged over about 0.1 eV, so beside a steep edge they take in its tail.", "The rest of the states lies in shells that aren't named, such as most elements' outer s, or in no orbital, as between the atoms. Most metals' empty p shells aren't projected on, so their neighbours' counts and shares take in part of that weight.", "The remaining notes are on the crystal's structure and ground state.", "r²SCAN can give a metal moments that are too large, or that the real one lacks, and can choose the wrong order."], "caution": "The crystal's structure or ground state is in some doubt; see the notes after the results.", "values": {"filled_shells": {"V 3d": {"electrons_per_atom": 3.9, "centre_eV": -2.3, "lower_mark_eV": -4.6, "upper_mark_eV": -0.4}, "Ni 3d": {"electrons_per_atom": 8.8, "centre_eV": -2.49, "lower_mark_eV": -3.9, "upper_mark_eV": -0.9}, "Ga 4s": {"electrons_per_atom": 1.2, "centre_eV": -7.97, "lower_mark_eV": -9.6, "upper_mark_eV": -4.1}, "Ga 4p": {"electrons_per_atom": 2.8, "centre_eV": -3.91, "lower_mark_eV": -6.3, "upper_mark_eV": -1.1}}, "states_at_the_fermi_level_per_eV_per_atom": 0.48, "mean_states_per_eV_per_atom_in_ranges_from_the_fermi_level": {"−1.5 to 0 eV": 0.78, "−0.3 to 0 eV": 0.63, "0 to 0.3 eV": 0.74, "0 to 1.5 eV": 1.05}, "shares_at_the_fermi_level_percent": {"V 3d": 53, "Ni 3d": 37, "Ga 4p": 5, "the rest": 5}, "states_at_the_fermi_level_per_eV_per_atom_of_its_element": {"V 3d": 0.75, "Ni 3d": 0.4, "Ga 4s": 0.006, "Ga 4p": 0.11}}, "structure": {"cell": {"a": 4.059, "c": 7.606}, "sites": [["V", "1a", 0, 0, 0], ["V", "2d", "1/3", "2/3", 0.4334], ["Ni", "2c", 0, 0, 0.3341], ["Ni", "2d", "1/3", "2/3", 0.0979], ["Ga", "2d", "1/3", "2/3", 0.7784]], "relaxed_in": "r²SCAN", "starting_structure": "a calculated one from the Alexandria database"}, "ground_state": {"method": "r²SCAN", "program": "our DFT code", "energy_above_hull_meV_per_atom": 30, "magnetic_order": "antiferromagnetic", "kind_of_order_is_decided_in_this_method": false}, "notes_on_the_results": {"notes": ["Within 1.5 eV of the Fermi level the density of states, per eV and atom and averaged over about 0.1 eV, is highest (1.67) at +0.70 eV. Within 1.5 eV of the Fermi level it is lowest (0.44) at −1.40 eV.", "The remaining notes are on the crystal's structure and ground state.", "The magnetic order is undecided, since the lowest states are too close to rank with confidence."]}, "run_times": {"this_property": ["Our DFT code, r²SCAN single point with density of states (18 atoms, 300 k-points, 1,805-point k-mesh for the density of states, spin-polarised): 53 s on 16 vCPUs (AMD EPYC)."]}}